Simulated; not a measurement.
{"formula": "Cd3BeS4", "space_group": "P-43m", "property": "point defect", "of": {"defect": "interstitial Be"}, "method": {"name": "HSE06 supercell at one k-point, with the atoms held where r²SCAN left them after a search in PBEsol, and corrected for its size", "program": "VASP 6.6.1, with our DFT code for the band gap and the permittivities, and pydefect 0.10.1 for the correction"}, "notes": ["Only its likeliest places were calculated, so a lower one may have been missed. Only the nearest neighbours are listed, so longer bonds may be left out.", "The remaining notes are on the crystal's structure and ground state.", "The gap in r²SCAN is typically 20 to 30% too narrow, by our tests."], "caution": "Some of these results are doubtful; see the notes after them.", "values": {"host_band_gap_eV": 2.76, "stable_charges": null, "transition_levels": [{"charges": "+2/+1", "above_valence_band_eV": null, "below_conduction_band_eV": null}, {"charges": "+1/0", "above_valence_band_eV": null, "below_conduction_band_eV": null}]}, "structure": {"cell": {"a": 5.616}, "sites": [["Cd", "3c", 0, 0.5, 0.5], ["Be", "1a", 0, 0, 0], ["S", "4e", 0.2216, 0.2216, 0.2216]], "relaxed_in": "r²SCAN", "starting_structure": "a calculated one from the Alexandria database"}, "ground_state": {"method": "r²SCAN", "program": "our DFT code", "energy_above_hull_meV_per_atom": 51, "magnetic_order": "none"}, "notes_on_the_results": {"notes": ["Charges from +2 to −4 were calculated, in a supercell of 48 atoms whose images lie 9.7 Å apart. There, at one mean-value k-point, away from Γ, VASP relaxed 17 defect structures with PBEsol, and then, with r²SCAN, the best at each charge that the defect held. A relaxation stops, often at its first step in the second functional, once it is predicted to gain under 4 meV more in the first or 8 meV in the second, and that gain is counted. One that runs out of steps may have up to 50 meV left. The size correction (after Kumagai and Oba) uses a static permittivity of 9.0.", "VASP then ran HSE06 on three of the defect's structures and on the perfect cell, with the atoms held. Those are the states that were stable in r²SCAN or might become so, and the hybrid hasn't tested any other charge. The valence-band top is the perfect cell's highest level, moved by r²SCAN's step from its k-point to the true top, and the gap of 2.8 eV is HSE06's by our DFT code.", "As the Fermi level rises through the gap, the defect's charge seems to go from +2 to +1, then 0. (+2/+1) isn't settled: at a charge of +1, the search for a trapped electron found only one that has at most a quarter of its orbital on any one atom, and whose depth this method can't give. (+1/0) isn't settled: at a charge of +1, the search for a trapped electron found only one that has at most a quarter of its orbital on any one atom, and whose depth this method can't give. It isn't known whether the defect can turn negative.", "Counting from the valence-band top, the study from r²SCAN's energies, in the same gap, has (+2/+1) not settled; (+1/0) not settled. Not all of that study's levels are settled.", "At a charge of +2, it has 4 S at 2.18 Å.", "These further numbers aren't settled. By HSE06's own states, at +2, +1 and 0, the metastable (+1/0) lies 0.17 eV below the conduction-band bottom, and (+2/+1) lies 0.18 eV inside the conduction band.", "HSE06 often makes so wide a gap too narrow, by a few tenths of an eV or, in the widest, by over 2 eV, so levels may lie further from one edge or both than is given, and one just inside the true gap may be missed."], "on_the_method": {"known_error": "This sort of defect wasn't checked systematically, but donors' levels deeper than 0.1 eV were 0.3 eV from measured ones on average, and anion vacancies' 0.5 eV."}}, "run_times": {"this_property": ["Our DFT code, r²SCAN single point (8 atoms, 54 k-points): 6 s on 4 vCPUs (AMD EPYC).", "Our DFT code, HSE06 single point with band energies (8 atoms, 54 k-points, bands at 2 k-points): 23 s on 16 vCPUs (AMD EPYC).", "Our DFT code, r²SCAN single point with band energies (8 atoms, 5×5×5 k-mesh, bands at 4 k-points): 6 s on 4 vCPUs (AMD EPYC).", "Our DFT code, r²SCAN DFPT Γ-point phonons, permittivity and Born charges with their ground state (8 atoms, 5×5×5 k-mesh, further k-points of its own for the field's response): 24 s on 16 vCPUs (AMD EPYC).", "pydefect, finite-size charge corrections, 26 runs: 2 to 3 s each on 4 vCPUs (AMD EPYC), summing to 60 s.", "Its runs, timed or not, include those on the perfect crystal, and the semilocal search for the defect's structures."]}}